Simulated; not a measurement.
{"film": "amorphous SiO₂ of ordinary density, built by bond switching", "guest": "W", "charge": "+1", "method": "Plane-wave PAW DFT in our DFT code, at Γ, in fixed periodic cells with one added atom of the guest. Many starts were proposed by a learned potential, and r²SCAN found every structure here, with a cutoff of 330 eV, coarse grids and a held total spin. Energies are single points at those structures, with a free spin and the program's search for lower electronic states, in r²SCAN, r²SCAN+rVV10 and PBEsol at 570 eV, and in HSE06 and DD-PBE0 at 510 eV. (The cutoffs are smooth, and the program's warnings quote their upper ends, 10% higher.) Another method may prefer another site, spin or path than r²SCAN's. DD-PBE0 is PBE0 with 1/ε∞ of exact exchange, here 0.47. A full shell with a wide gap was tested for a magnetic state only in r²SCAN. There is no spin–orbit coupling, and no thermal or zero-point term. A cell's highest filled and lowest empty Kohn–Sham levels are given where they lie at the guest, shifted for its images, which can put them outside the gap.", "cells": "The film is modelled by 5 periodic cells, with no surface, which were chosen from 12 for a low energy and a wide gap. Each was built from chosen groups, with no dangling bond, by Wooten, Winer and Weaire's bond switching on our own rough springs, at a chosen 2.2 g/cm³, so its chemistry is assumed, and a deposited film has more defects. The learned potential PET-MAD-S 1.6 then relaxed each, with or without a brief anneal, and kept whichever of 50 or more local disturbances lowered it, and r²SCAN+rVV10 relaxed it to zero stress. This record uses 2 of them.", "check_against_measurements": "This film and charge haven't been checked. In the method's main check, which it missed, singly charged ions' barriers in SiO₂ and As₂Se₃ were about a quarter too low. Six looser comparisons were from 56% too low to 31% too high, and four disputed or doubtful measurements were missed by factors of 2 to 9.", "known_errors": "Cells' barriers scatter by a median 21% of their mean. A missed chain leaves a barrier too high, and a missed site too low. Searched twice as hard from another seed, 11 barriers under 2.8 eV moved by a mean of 7% (37% at worst). Higher ones are usually too high: 11 moved by a mean of 12% (39% at worst), mostly downwards. The RPA, at r²SCAN's structures, differed from 113 full shells' barriers by a mean of 4%, and VASP's r²SCAN from 14 barriers by 1%. In cells four times as large, 9 barriers at charge +1 moved by a mean of 1.4%, and 3 other saddles weren't found again. Real films have rarer and deeper traps, and other defects, than a few small cells do.", "film_alone": {"atoms_in_a_cell": {"Si": 36, "O": 72}, "density_g_per_cm3": 2.27, "r²SCAN_permittivity_at_Γ_as_a_median_of_three_cells": {"static": 3.81, "optical": 2.13}, "gap_at_Γ_eV": {"r²SCAN": 6.45, "r²SCAN+rVV10": 6.32, "PBEsol": 5.72, "HSE06": 7.55, "DD-PBE0": 10.63}}, "definitions": "A cell's barrier is the highest top on the lowest chain of hops found that takes the guest from its lowest site to a site at least 10 Å away, and counts from the lowest site. The search, in r²SCAN, pulled the guest from the low sites in many directions, ran elastic bands between some of them, converged the saddles that mattered, and relaxed to both sides of each. The other methods were run only at the first site and r²SCAN's one or two highest tops, so they can miss their own highest. It's that atom's own barrier, with no field and no other defect. The charge is the whole cell's, and the barrier has no correction for its images. The film's strain energy is that of its atoms as they stand, with the guest taken away, over the untouched film. Its lasting change compares the last site with the first, each emptied and relaxed. Two of the film's atoms count as bonded up to 0.33 Å over their covalent radii's sum, unless both are Si, Ge, B or P and they share two or more N, O or C neighbours. A bond is listed as broken or made only if their distance also changes by over 0.5 Å, and a metal's contacts with metals, Si or Ge aren't listed.", "this_charge's_mean_energy_over_the_stablest_at_mid-gap_eV": {"r²SCAN": 0.08, "HSE06": 0.0}, "mean_barrier_eV": {"r²SCAN": 2.3, "r²SCAN+rVV10": 2.29, "PBEsol": 2.54, "HSE06": 2.29, "DD-PBE0": 2.35}, "methods_spread_percent_of_r²SCAN's": 11, "methods_agree_on_the_cells'_order": true, "rates": {"about": "log₁₀ of the rate a second of such a move, from each method's mean barrier, with an assumed prefactor of 10¹³ a second, no field, and the film and the charge unchanged. An error of 0.2 eV is 1.5 powers of ten at 400 °C.", "100 °C": {"r²SCAN": -18.1, "r²SCAN+rVV10": -17.9, "PBEsol": -21.3, "HSE06": -17.9, "DD-PBE0": -18.7, "r²SCAN's_slowest_and_fastest_cells": [-20.1, -16.0]}, "400 °C": {"r²SCAN": -4.2, "r²SCAN+rVV10": -4.1, "PBEsol": -6.0, "HSE06": -4.1, "DD-PBE0": -4.6, "r²SCAN's_slowest_and_fastest_cells": [-5.3, -3.1]}}, "by_cell": {"cell 1": {"search": "236 pulls and 34 bands met 130 sites and 21 converged saddles, in 9,617 force calls, of which the last 3,904 gained little or nothing.", "barrier_eV": {"r²SCAN": 2.15, "r²SCAN+rVV10": 2.13, "PBEsol": 2.42, "HSE06": 2.17, "DD-PBE0": 2.27}, "r²SCAN": {"lowest_site": {"film's_bonds_changed": {"broken": {"Si–O": 2}}, "neighbours_Å": "O 1.67, O 2.31, O 2.38, O 2.41, Si 2.50, Si 2.54", "guest's_Bader_charge_e": 1.48, "cell's_moment_μB": 1.0, "guest's_Hirshfeld_moment_μB": 0.84, "highest_filled_level": {"over_the_film's_valence_edge_eV": 0.69, "share_on_the_guest": 0.7}, "lowest_empty_level": {"over_the_film's_valence_edge_eV": 2.88, "share_on_the_guest": 0.68}, "film's_strain_energy_eV": 11.15, "atoms_within_3.6_Å_of_the_guest_xyz": "O 1.59 -0.35 0.37; O -1.89 -0.52 1.22; O 0.07 1.69 1.67; O -2.05 1.12 -0.57; Si -0.07 -1.92 -1.61; Si 0.58 1.08 -2.22; Si -2.85 0.76 0.81; O -0.66 -3.17 -0.73; O 1.81 2.06 -1.89; O -0.76 2.00 -2.61; O -1.16 -1.75 -2.79; O 1.38 -2.41 -2.16; Si 1.53 2.09 2.40; Si -2.27 1.66 -2.14; Si -1.17 2.82 1.79; O -1.07 -2.86 1.86; O 1.34 -3.17 1.01"}, "highest_top": {"distance_from_the_lowest_site_Å": 1.7, "film's_bonds_changed_since_then": {"made": {"Si–Si": 1}}, "neighbours_Å": "O 1.68, O 2.15, O 2.24, O 2.36, O 2.49", "cell's_moment_μB": 1.0, "guest's_Hirshfeld_moment_μB": 0.85, "highest_filled_level": {"over_the_film's_valence_edge_eV": 2.96, "share_on_the_guest": 0.73}, "lowest_empty_level": {"over_the_film's_valence_edge_eV": 4.53, "share_on_the_guest": 0.57}, "film's_strain_energy_eV": 9.45, "atoms_within_3.6_Å_of_the_guest_xyz": "O 1.46 0.01 0.83; O -0.02 2.15 -0.04; O -2.22 -0.01 -0.31; O -0.52 -1.41 -1.82; O -1.14 -2.19 0.36; O 1.29 -2.54 -0.50; Si -0.25 -2.75 -0.91; Si -2.65 -1.52 0.21; Si 1.43 2.64 0.69; Si 0.00 -0.85 -3.30; Si -3.16 1.16 -1.01; O 2.71 2.24 -0.15; O 1.61 2.28 2.21; Si -1.25 3.34 -0.07"}, "hops": [{"top_eV": 2.15, "neighbours_at_the_top_Å": "O 1.68, O 2.15, O 2.24, O 2.36, O 2.49", "next_site_eV": 1.6, "neighbours_there_Å": "O 1.67, O 2.13, O 2.17, O 2.32", "guest_moves_Å": 2.8, "film's_largest_move_Å": 4.0, "lesser_sites_passed": 2}, {"top_eV": 2.12, "top_is": "the highest point of a pull or a band, as no saddle converged", "neighbours_at_the_top_Å": "O 1.66, O 2.18, O 2.45, O 2.48", "next_site_eV": 1.39, "neighbours_there_Å": "O 1.67, O 2.17, O 2.17, O 2.39, O 2.59", "guest_moves_Å": 3.3, "film's_largest_move_Å": 2.5, "lesser_sites_passed": 3}, {"top_eV": 1.68, "neighbours_at_the_top_Å": "O 1.67, O 2.21, O 2.57, O 2.67, O 2.81", "next_site_eV": 1.83, "neighbours_there_Å": "O 1.67, O 2.08, O 2.10, O 2.84", "guest_moves_Å": 1.7, "film's_largest_move_Å": 0.6, "lesser_sites_passed": 1}, {"top_eV": 2.09, "neighbours_at_the_top_Å": "O 1.66, O 2.04, O 2.05, O 2.51", "next_site_eV": 1.57, "neighbours_there_Å": "O 1.67, O 2.06, O 2.08", "guest_moves_Å": 1.4, "film's_largest_move_Å": 3.9}, {"top_eV": 2.0, "neighbours_at_the_top_Å": "O 1.67, O 2.37, O 2.42, O 2.47", "next_site_eV": 1.6, "neighbours_there_Å": "O 1.67, O 2.12, O 2.15, O 2.53", "guest_moves_Å": 3.0, "film's_largest_move_Å": 3.0, "lesser_sites_passed": 3}, {"top_eV": 2.05, "neighbours_at_the_top_Å": "O 1.67, O 2.35, O 2.41, O 2.43", "next_site_eV": 1.73, "neighbours_there_Å": "O 1.66, O 2.12, O 2.12, O 2.78", "guest_moves_Å": 1.4, "film's_largest_move_Å": 0.5}], "film's_bonds_changed_at_the_end": {"made": {"Si–Si": 1}}, "lasting_change_in_the_film_eV": 6.82}}, "cell 2": {"search": "8 paths that a learned potential proposed, 227 pulls (11 of them drawing together atoms of the film that had lost a bond) and 9 bands met 124 sites and 37 converged saddles, in 7,618 force calls, of which the last 3,691 gained little or nothing.", "barrier_eV": {"r²SCAN": 2.45, "r²SCAN+rVV10": 2.46, "PBEsol": 2.67, "HSE06": 2.41, "DD-PBE0": 2.43}, "r²SCAN": {"lowest_site": {"film's_bonds_changed": {"broken": {"Si–O": 1}}, "neighbours_Å": "O 1.84, O 2.08, Si 2.47", "guest's_Bader_charge_e": 1.29, "cell's_moment_μB": 3.0, "guest's_Hirshfeld_moment_μB": 2.51, "highest_filled_level": {"over_the_film's_valence_edge_eV": 1.73, "share_on_the_guest": 0.64}, "lowest_empty_level": {"over_the_film's_valence_edge_eV": 3.4, "share_on_the_guest": 0.7}, "film's_strain_energy_eV": 5.49, "atoms_within_3.6_Å_of_the_guest_xyz": "O -1.03 -0.82 -1.28; O 1.75 1.11 -0.09; Si 1.64 -1.84 0.14; O 0.01 2.60 -1.29; O -1.27 2.61 0.93; Si 1.59 2.59 -0.89; Si 3.18 0.45 0.58; O 3.12 -1.12 0.21; O 1.53 -2.69 -1.22; O -2.97 -1.43 0.86; O -0.96 -2.52 2.08; Si -1.97 -1.58 -2.37; O -1.82 1.03 2.83; O 1.47 -2.94 1.32"}, "highest_top": {"distance_from_the_lowest_site_Å": 1.9, "film's_bonds_changed_since_then": {"made": {"Si–O": 1}}, "neighbours_Å": "O 2.11, O 2.13, O 2.79, O 2.81", "guest's_Bader_charge_e": 0.9, "cell's_moment_μB": 3.0, "guest's_Hirshfeld_moment_μB": 2.69, "highest_filled_level": {"over_the_film's_valence_edge_eV": 2.92, "share_on_the_guest": 0.63}, "lowest_empty_level": {"over_the_film's_valence_edge_eV": 4.3, "share_on_the_guest": 0.73}, "film's_strain_energy_eV": 1.0, "atoms_within_3.6_Å_of_the_guest_xyz": "O -0.58 -2.03 -0.01; O -1.00 1.33 1.34; Si -2.04 -1.69 0.72; O 1.75 -2.07 -0.64; O 0.73 -0.72 -2.61; O -0.53 2.87 -0.65; Si -1.67 0.46 2.64; O -3.04 -0.92 -0.29; O -2.11 -1.02 2.19; Si 0.59 -3.15 -0.32; Si -1.54 2.77 0.62; Si 2.11 -1.48 -2.11; O -1.87 -0.80 -2.66; O 2.49 1.53 -1.95"}, "hops": [{"top_eV": 2.45, "neighbours_at_the_top_Å": "O 2.11, O 2.13, O 2.79, O 2.81", "next_site_eV": 1.39, "neighbours_there_Å": "O 1.82, O 2.15, Si 2.49", "guest_moves_Å": 2.9, "film's_largest_move_Å": 1.6, "lesser_sites_passed": 1}, {"top_eV": 2.44, "neighbours_at_the_top_Å": "O 1.96, O 2.42", "next_site_eV": 0.9, "neighbours_there_Å": "O 2.22, O 2.23", "guest_moves_Å": 1.7, "film's_largest_move_Å": 1.0, "lesser_sites_passed": 1}, {"top_eV": 1.57, "neighbours_at_the_top_Å": "O 2.14", "next_site_eV": 1.08, "neighbours_there_Å": "O 2.25, O 2.25, O 2.74", "guest_moves_Å": 2.1, "film's_largest_move_Å": 0.5, "lesser_sites_passed": 1}, {"top_eV": 1.79, "neighbours_at_the_top_Å": "O 2.08", "next_site_eV": 1.35, "neighbours_there_Å": "O 2.17, O 2.21", "guest_moves_Å": 5.7, "film's_largest_move_Å": 0.4, "lesser_sites_passed": 3}, {"top_eV": 1.75, "neighbours_at_the_top_Å": "O 2.09, O 2.88", "next_site_eV": 1.25, "neighbours_there_Å": "O 2.11, O 2.13, O 2.78", "guest_moves_Å": 2.9, "film's_largest_move_Å": 0.3, "lesser_sites_passed": 1}, {"top_eV": 2.34, "neighbours_at_the_top_Å": "O 2.14, O 2.24, O 2.40, O 2.83", "next_site_eV": 0.87, "neighbours_there_Å": "O 1.98, O 2.15, O 2.30, Si 2.48, O 2.59, O 2.70", "guest_moves_Å": 3.0, "film's_largest_move_Å": 1.2, "lesser_sites_passed": 2}], "film's_bonds_changed_at_the_end": {"broken": {"Si–O": 1}, "made": {"Si–O": 1}}, "lasting_change_in_the_film_eV": 0.0}}}, "doubts": ["Some of these results are doubtful; see the notes after them."], "notes_on_the_results": {"doubts": ["In cell 1 the guest leaves the film damaged, so a lower way probably exists, which may be a collective one.", "In cell 2 the single points put the barrier far from the search's own, so an electronic state probably differs."]}, "run_times": ["further relaxations at one charge, in r²SCAN at the searches' cutoff, in our DFT code, 2 runs (109 atoms): 211 to 229 s each on one H100.", "a stretch of the search for hops, in r²SCAN at the searches' cutoff, in our DFT code, 3 runs (109 atoms): 1,150 to 3,625 s each on one H100.", "single points in r²SCAN, with the search for lower states, in our DFT code, 7 runs (108 to 109 atoms): 131 to 969 s each on 8 vCPUs (AMD EPYC 9755).", "single points in r²SCAN, then r²SCAN+rVV10, then PBEsol, with the search for lower states, in our DFT code, 6 runs (109 atoms): 172 to 543 s each on 8 vCPUs (AMD EPYC 9755).", "single points in HSE06, then DD-PBE0, with the search for lower states, in our DFT code, 6 runs (109 atoms): 41 to 74 s each on one H100.", "relaxations of the film with the guest taken out, in r²SCAN at the searches' cutoff, in our DFT code, 2 runs (108 atoms): 175 to 283 s each on 4 vCPUs (AMD EPYC 9755).", "searches for saddles and their ends with a learned potential, and not DFT, 2 runs (109 atoms): 585 to 620 s each on one shared H100.", "saddles from proposed paths, in r²SCAN at the searches' cutoff, in our DFT code (109 atoms): 355 s on one H100."]}